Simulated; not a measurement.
{"formula": "CsBr", "space_group": "Pm-3m", "property": "the elastic constants, and the bulk, shear and Young's moduli, in a hybrid", "method": {"name": "small strains in a hybrid, starting from the crystal as relaxed in B3LYP", "program": "dft", "run_in": "B3LYP", "as_run": ["The DFT code strained the relaxed crystal in B3LYP. Its stresses are corrected for a coarse k-mesh by runs of r²SCAN."], "in_general": "The crystal is strained slightly along each independent direction, in the hybrid that relaxed it and its own magnetic order. Each cell's atoms are relaxed on a coarse k-mesh, and r²SCAN's change of stress on a fine one corrects for that, except in a magnetic or correlated insulator, or where a strain nearly closes r²SCAN's gap. The moduli are Hill's means at 0 K. The DFT code relaxes the crystal and each strained cell's atoms, and gives the stresses. Our own scripts combine them and fit the constants."}, "notes": ["The DFT code strained the relaxed crystal in B3LYP. Its stresses are corrected for a coarse k-mesh by runs of r²SCAN."], "values": {"bulk_modulus_in_GPa": 12, "shear_modulus_in_GPa": 6, "Young's_modulus_in_GPa": 15}, "structure": {"cell": {"a": 4.455}, "sites": [["Cs", "1a", 0, 0, 0], ["Br", "1b", 0.5, 0.5, 0.5]], "relaxed_in": "B3LYP", "starting_structure": "a measured one from the Crystallography Open Database"}, "notes_on_the_results": {"notes": ["Elastic constants in GPa (atoms relaxed under strains of about 1%): C₁₁ = 26.0, C₁₂ = 4.3, C₄₄ = 3.6.", "A polycrystal, by Hill's mean: bulk modulus 11.6 GPa, shear modulus 5.7 GPa, Young's modulus 14.6 GPa, Poisson's ratio 0.29.", "Held at the hybrid's lattice and not its own, and with its atoms relaxed, r²SCAN gives a bulk modulus of 9.4 GPa and a shear modulus of 6.0 GPa."]}, "run_times": {"this_calculation": ["r²SCAN relaxation in a fixed cell for the elastic constants, 3 runs (2 atoms, 256 k-points, 1 step): 2 to 3 s each on 4 vCPUs (AMD EPYC), summing to 8 s.", "B3LYP relaxation in a fixed cell for the elastic constants, 2 runs (2 atoms, 32 k-points, 1 step): 4 s each on 16 vCPUs (AMD EPYC).", "r²SCAN single point for the elastic constants, 4 runs (2 atoms): from 1 s (32 k-points) to 2 s (256 k-points) on 4 vCPUs (AMD EPYC), summing to 7 s.", "Together these used 3.1 vCPU-minutes."]}}